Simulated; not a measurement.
{"formula": "KVAsI6", "space_group": "P312", "property": "altermagnetism and spin splitting", "method": {"name": "r²SCAN+U+rVV10 (U = 1 eV on V)", "program": "dft", "known_error": "Its classing of a given order agreed with a second analysis for all 137 antiferromagnets in our tests, so it is as sure as the calculated order and structure."}, "notes": ["These values belong to the calculated collinear order, which may well not be the real one, and another order would have others.", "The values leave out spin–orbit coupling.", "The remaining notes are on the crystal's structure and ground state.", "In our tests on five chlorides and bromides, the gap in r²SCAN with a U was up to 1.5 eV too narrow.", "With spin–orbit coupling a gap in r²SCAN+U+rVV10 is usually too narrow, so it needn't be nearer the real one than the gap without.", "r²SCAN+U+rVV10 can choose the wrong magnetic order, or give one to a crystal that really has none."], "caution": "The crystal's structure or ground state is in some doubt; see the notes after the results.", "structure": {"cell": {"a": 7.374, "c": 7.461}, "sites": [["K", "1a", 0, 0, 0], ["V", "1d", "1/3", "2/3", 0.5], ["As", "1f", "2/3", "1/3", 0.5], ["I", "6l", 0.0025, 0.3695, 0.7207]], "relaxed_in": "r²SCAN+U+rVV10 (U = 1 eV on V)", "starting_structure": "a calculated one from the Alexandria database"}, "values": {"is_altermagnet": false, "largest_spin_moment_within_a_sphere_μB": 2.66}, "ground_state": {"method": "r²SCAN+U+rVV10", "program": "dft", "energy_above_hull_meV_per_atom": 42, "magnetic_order": "antiferromagnetic"}, "notes_on_the_results": {"notes": ["In the calculated order, spins are opposed in 2/3 of the V–V pairs at 7.37 Å and in none at 7.46 Å. The real crystal's pattern can be another.", "It isn't an altermagnet, since a translation takes one spin's atoms to the other's, which makes the two spins' bands the same at every k-point. None of the orders that were searched is one.", "The remaining notes are on the crystal's structure and ground state.", "The spins lie 7.4 Å or more apart and hardly couple, so they would be paramagnetic at all but the lowest temperatures.", "The ground state's band edges weren't searched for again with spin–orbit coupling, so its gap with that may be too wide."]}}